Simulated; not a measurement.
{"formula": "SrCaGe", "space_group": "Pnma", "property": "orbital make-up of the electronic states", "method": {"name": "r²SCAN, with Löwdin's projections of the states", "program": "our DFT code", "known_error": "In our tests on 61 crystals, our DFT code and VASP agreed within 0.05 eV on a centre and 1 point on a share nine times in ten, but another choice of orbitals often changes a share by 10 to 60% of itself, and typically moves a centre by 0.1 eV, or by 0.3 for an early metal's d and 0.7 for a metal's p."}, "notes": ["Our DFT code projects the states on free atoms' orbitals, made orthogonal by Löwdin's method, and our own script averages over energy, so counts and shares are approximate.", "A shell's centre is the mean energy of the middle 80% of its filled states, over all its element's atoms, and its marks are the means around their 10% and 90% points. Its count includes its share of the bonds, so a formally empty shell has one too.", "Energies are from the valence-band top, and states are counted down to −17 eV. A shell may have gaps between its marks, so its centre is a mean and needn't be a level. Weight in a distant band can pull a mark far out, and the centre too.", "The shares of the highest filled and the lowest empty state are means over any states that are degenerate with them. Those within 0.3 eV can differ, since a flatter band nearby can outweigh that state.", "The rest of the states lies in shells that aren't named, such as most elements' outer s, or in no orbital, as between the atoms. Most metals' empty p shells aren't projected on, so their neighbours' counts and shares take in part of that weight.", "The empty d shells of Sr and Ca are projected on for the shares, and not for the counts.", "The d shells of Sr and Ca are wide enough to take in part of the neighbours' states, so their weight in the filled states can be too high."], "values": {"filled_shells": {"Ge 4s": {"electrons_per_atom": 1.7, "centre_eV": -7.2, "lower_mark_eV": -7.5, "upper_mark_eV": -6.3}, "Ge 4p": {"electrons_per_atom": 4.5, "centre_eV": -0.9, "lower_mark_eV": -2.0, "upper_mark_eV": -0.3}}, "shares_within_0.3_eV_of_the_valence_band_top_percent": {"Ge 4p": 66, "Ca 3d": 16, "Sr 4d": 14, "the rest": 4}, "shares_within_0.3_eV_of_the_conduction_band_bottom_percent": {"Sr 4d": 57, "Ca 3d": 25, "Ge 4p": 6, "the rest": 12}, "shares_of_the_highest_filled_state_percent": {"Ge 4p": 66, "Ca 3d": 24, "Sr 4d": 8, "the rest": 3}, "shares_of_the_lowest_empty_state_percent": {"Sr 4d": 58, "Ca 3d": 23, "Ge 4p": 2, "the rest": 15}}, "structure": {"cell": {"a": 8.123, "b": 4.95, "c": 9.11}, "sites": [["Sr", "4c", 0.0216, 0.25, 0.1789], ["Ca", "4c", 0.1474, 0.25, 0.5748], ["Ge", "4c", 0.2681, 0.25, 0.8953]], "relaxed_in": "r²SCAN", "starting_structure": "a measured one from the Crystallography Open Database"}, "ground_state": {"method": "r²SCAN", "program": "our DFT code", "energy_above_hull_meV_per_atom": 0, "magnetic_order": "none"}, "notes_on_the_results": {"notes": ["The remaining notes are on the crystal's structure and ground state.", "At its size, the gap in r²SCAN is typically 20 to 40% too narrow, by our tests, and can be under half the real one."]}, "run_times": {"this_property": ["Our DFT code, r²SCAN single point with density of states, 2 runs (12 atoms, 96 k-points, 462-point k-mesh for the density of states): 23 s each on 16 vCPUs (AMD EPYC).", "Of these, the runs added for the analysis of the shells (methods run: r²SCAN) used 6.1 vCPU-minutes.", "Of these, the runs added for the analysis of the band edges (methods run: r²SCAN) used 6.1 vCPU-minutes.", "A calculation may also rest on runs that weren't added for it."]}}